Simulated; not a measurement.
{"formula": "YAuZn4", "space_group": "P-6m2", "property": "relaxed structure and formation energy", "method": {"name": "r²SCAN", "program": "dft", "known_error": "On alloys and other crystals with few anions or none in our tests, it missed measured formation enthalpies by 0.05 eV per atom and volumes by 1.5% on average. Its competing phases and elements may have used any of our builds. Put on one zero, their energies agreed within 0.13 meV per atom in nine of ten, but about one magnetic run in fifty ended in another state."}, "notes": ["A learned potential took the relaxation's first steps, and DFT finished it. No distortion of lower symmetry was looked for, except any that an order of spins or orbitals brings, so the crystal may be unstable against one.", "The values with spin–orbit coupling rest on a further run, with no atom moved. All the others leave it out.", "The hull is built from a list of measured and predicted phases of these elements, in the same method. Most of those were relaxed by a learned potential and then loosely by DFT, which in a few left the potential's cell as it was.", "In our tests the cohesive energies of 22 transition metals missed by 0.4 eV per atom on average, and a compound carries its elements' errors in proportion.", "The states at the Fermi level are averaged over about 0.1 eV.", "A label such as Zn1 counts that element's sites, in the structure's order.", "The formation energy is relative to hcp Y (ferromagnetic in r²SCAN, unlike the real metal; the moments lower that metal by about 40 meV per Y atom), fcc Au and hcp Zn.", "Our list of phases has no other structure of this formula, so none was compared."], "structure": {"cell": {"a": 5.27, "c": 4.307}, "sites": [["Y", "1a", 0, 0, 0], ["Au", "1c", "1/3", "2/3", 0], ["Zn", "1e", "2/3", "1/3", 0], ["Zn", "3k", 0.5028, 0.4972, 0.5]], "relaxed_in": "r²SCAN", "before_relaxation": {"source": "a calculated one, made by putting other elements into a structure from the Materials Project or the Crystallography Open Database and relaxing it with the learned potential PET-OMat", "space_group": "P-6m2", "cell": {"a": 5.28, "c": 4.434}, "sites": [["Y", "1a", 0, 0, 0], ["Au", "1c", "1/3", "2/3", 0], ["Zn", "1e", "2/3", "1/3", 0], ["Zn", "3k", 0.5018, 0.4982, 0.5]]}}, "values": {"formation_energy_eV_per_atom": -0.435, "energy_above_hull_meV_per_atom": 17, "cohesive_energy_eV_per_atom": 2.67, "band_gap_eV": 0.0, "states_at_fermi_level_per_eV_per_atom": 0.33, "unenhanced_sommerfeld_coefficient_mJ_per_K2_per_mol_of_atoms": 0.78, "density_g_per_cm3": 8.77, "volume_Å3_per_atom": 17.27, "magnetic_order": "none", "formation_energy_with_spin_orbit_eV_per_atom": -0.445, "band_gap_with_spin_orbit_eV": 0.0, "states_at_fermi_level_with_spin_orbit_per_eV_per_atom": 0.33, "dimensions_of_bonding": 3, "is_polar": false, "nearest_neighbours_Å": {"Zn–Zn": 2.59, "Au–Zn": 2.65, "Y–Au": 3.04}, "neighbours": {"Y": "3 Au at 3.04 Å and 15 Zn (3 at 3.04 and 12 at 3.40 Å)", "Au": "9 Zn (6 at 2.65 and 3 at 3.04 Å) and 3 Y at 3.04 Å", "Zn1": "6 Zn at 2.62 Å, 3 Y at 3.04 Å and 3 Au at 3.04 Å", "Zn2": "6 Zn (2 at 2.59, 2 at 2.62 and 2 at 2.68 Å), 2 Au at 2.65 Å and 4 Y at 3.40 Å [icosahedron]"}, "lowest_mixture_of_other_formulas": [{"formula": "Y3Au4Zn7", "space_group": "C2/m", "share_of_atoms": 0.544, "formation_energy_eV_per_atom": -0.577, "structure_is_from": "Alexandria"}, {"formula": "Y2Zn17", "space_group": "R-3m", "share_of_atoms": 0.422, "formation_energy_eV_per_atom": -0.283, "structure_is_from": "the Materials Project"}, {"formula": "YAu2Zn3", "space_group": "P6/mmm", "share_of_atoms": 0.033, "formation_energy_eV_per_atom": -0.538, "structure_is_from": "OQMD"}], "energy_above_that_mixture_meV_per_atom": 17}, "notes_on_the_results": {"notes": ["No lower state came from starting with parallel or opposed spins."]}, "run_times": {"relaxation_and_ground_state": ["The learned potential PET-MAD, first guess at the structure, which DFT may not use (6 atoms): 21 s on 4 vCPUs (AMD EPYC).", "r²SCAN single point, 10 runs: from 4 s (6 atoms, 384 k-points, light settings) to 55 s (12 atoms, 192 k-points, spin-polarised, light settings) on 4 vCPUs, summing to 3.6 min.", "r²SCAN relaxation (6 atoms, 441 k-points, 4 steps): 12 s on 4 vCPUs (Intel Xeon Platinum 8488C).", "r²SCAN single point with band energies (6 atoms, 576 k-points, bands at 192 k-points): 12 s on 4 vCPUs (AMD EPYC 9R45).", "r²SCAN single point with density of states (6 atoms, 252 k-points, 2,016-point k-mesh for the density of states): 7 s on 4 vCPUs (AMD EPYC 9R45).", "r²SCAN+SOC single point with density of states (6 atoms, 252 k-points, 2,016-point k-mesh for the density of states): 29 s on 4 vCPUs (Intel Xeon 6975P-C).", "Together these used 20 vCPU-minutes."]}}